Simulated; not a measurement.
{"formula": "YCuSi", "space_group": "P6_3/mmc", "property": "surface energy and work function", "of": {"face": "(1 0 -1 0)", "termination": "half a plane of Y, with CuSi at 1.18 Å beneath it as cut"}, "method": {"name": "r²SCAN on a slab", "program": "our DFT code", "known_error": "In our r²SCAN tests, work functions were 0.2 eV too low on average and up to 0.7 (37 faces of 16 crystals), and five elements' mean surface energies within 21% of measurement; compounds' are untested."}, "notes": ["The surface stress is rough: in our test on one face of a metal, it went from 0.8 to 1.9 N/m with the mesh and the thickness.", "The cut leaves half of one plane on each side, and a face that ends in a whole plane can have very different values.", "The cut breaks 19.1 Y–Cu (3.05 Å), 19.1 Y–Si (3.05 Å) and 6.4 Cu–Si (2.37 Å) bonds per nm², for the two new faces together.", "The slab is bare and stoichiometric. A learned potential (PET-OMat) chose its cut and starting positions, from which r²SCAN relaxed it. A reconstruction may have been missed, and no other thickness was tried."], "values": {"surface_energy_J_per_m2": 1.95, "work_function_eV": 2.29, "tensile_surface_stress_averaged_over_directions_N_per_m": -0.2, "outer_atoms_move_out_from_slab_middle_A": {"Y": -0.12}}, "structure": {"cell": {"a": 4.098, "c": 7.678}, "sites": [["Y", "2a", 0, 0, 0], ["Cu", "2c", "1/3", "2/3", 0.25], ["Si", "2d", "1/3", "2/3", 0.75]], "relaxed_in": "r²SCAN", "starting_structure": "a measured one from the Crystallography Open Database", "slab": {"atoms": 24, "thickness_A": 14.2, "surface_cell": {"a": 4.1, "b": 7.68, "gamma": 90.0}}}, "ground_state": {"method": "r²SCAN", "program": "our DFT code", "energy_above_hull_meV_per_atom": 0, "magnetic_order": "none"}, "notes_on_the_results": {"notes": ["Another cut of this face gives 1.96 J/m², as the mean of its two sides.", "The remaining notes are on the crystal's structure and ground state.", "An estimate puts this formula's other structure higher. It rests on a stored DFT result in ABINIT's r²SCAN, shifted by a fit to the scale of our DFT code's r²SCAN. Only the shift depends on a structure that a learned potential relaxed."]}, "run_times": {"this_property": ["The learned potential PET-OMat, first guess at the structure, which DFT may not use (6 atoms): 7 s on 4 vCPUs (Intel Xeon).", "The learned potential PET-OMat, screening and relaxations of candidate slabs, 3 runs (at most 112 atoms): from 30 s (1 face) to 5.6 min (13 faces) on 16 vCPUs (AMD EPYC), summing to 7.2 min.", "Our DFT code, r²SCAN relaxation in a fixed cell (30 atoms, 36 k-points, cell with vacuum, 7 steps): 2.4 min on 4 vCPUs (Intel Xeon 6975P-C).", "Our DFT code, r²SCAN relaxation in a fixed cell, 4 runs (cell with vacuum): from 12 s (12 atoms, 81 k-points, 6 steps) to 51 s (24 atoms, 45 k-points, 6 steps) on 16 vCPUs (AMD EPYC), summing to 2.1 min.", "Our DFT code, r²SCAN single point, 5 runs: from 20 s (12 atoms, 1,008 k-points) to 68 s (24 atoms, 112 k-points, cell with vacuum) on 16 vCPUs (AMD EPYC), summing to 3.9 min.", "Our DFT code, r²SCAN single point, 4 runs: from 12 s (6 atoms, 1,764 k-points) to 55 s (6 atoms, 2,100 k-points) on 4 vCPUs, summing to 2.4 min.", "Together these used 3.9 vCPU-hours.", "These runs were for 5 cuts of its faces together."]}}